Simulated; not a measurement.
{"formula": "La2NiRhSn4", "space_group": "Amm2", "property": "plasma frequency and Fermi velocity", "method": {"name": "r²SCAN", "program": "Our DFT code and BoltzTraP2 26.3.1", "known_error": "In our tests on 28 metals, its plasma frequencies missed the measured ones by 13% in the median and were mostly too high, most of all in the magnets Fe and FeSn, at 1.7 and 2.6 times the measured."}, "notes": ["BoltzTraP2 interpolated the bands from 1283 irreducible k-points. The sums over the Fermi surface are at 300 K, without spin–orbit coupling. The plasma frequency is Drude's, unscreened. All electrons are taken to have one mean free path λ, which isn't calculated. Correlations that make electrons heavier are left out."], "structure": {"cell": {"a": 4.587, "b": 4.556, "c": 18.557}, "sites": [["La", "2a", 0, 0, 0], ["La", "2b", 0.5, 0, 0.222], ["Ni", "2a", 0, 0, 0.7915], ["Rh", "2b", 0.5, 0, 0.4293], ["Sn", "2a", 0, 0, 0.3579], ["Sn", "2a", 0, 0, 0.6584], ["Sn", "2b", 0.5, 0, 0.5672], ["Sn", "2b", 0.5, 0, 0.8566]], "relaxed_in": "r²SCAN", "starting_structure": "a calculated one from the Open Quantum Materials Database"}, "values": {"plasma_frequency_eV": 3.94, "rms_fermi_velocity_1e5_m_per_s": 5.55, "resistivity_times_mean_free_path_1e-16_ohm_m2": 18.6, "lowest_plasma_frequency_eV": 2.61, "highest_plasma_frequency_eV": 4.55, "resistivity_times_mean_free_path_along_best_axis_1e-16_ohm_m2": 13.3, "resistivity_times_mean_free_path_along_worst_axis_1e-16_ohm_m2": 41.8}, "ground_state": {"method": "r²SCAN", "program": "our DFT code", "energy_above_hull_meV_per_atom": 0, "magnetic_order": "none"}, "repeats": [{"of": "a sum over the Fermi surface", "report": ["Fermi surface at 300 K, on the structure that our DFT code relaxed, by BoltzTraP2 on VASP's bands in r²SCAN without spin–orbit coupling.", "The plasma frequency is 4.55 eV along a, 4.35 along b and 2.61 along c, with a root mean square of 3.94. The root-mean-square velocity is 5.56 × 10⁵ m/s. On its own k-mesh and at 300 K, this sum has 0.47 states per eV and atom at the Fermi level.", "With one mean free path for all electrons, the resistivity times that path is 13.3 × 10⁻¹⁶ Ω m² along a, 15.9 along b and 41.8 along c, with a harmonic mean of 18.6.", "Each run chooses its own uniform k-mesh, which here has 8,400 points, so part of any difference from another run may be the mesh's."], "run_times": {"this_calculation": ["BoltzTraP2, band interpolation and Boltzmann transport, 4 runs (8 atoms, 5 bands): from 4 s (79 irreducible k-points) to 9 s (1,283 irreducible k-points) on 4 vCPUs, summing to 23 s."]}}], "notes_on_the_results": {"notes": ["The plasma frequency is 4.55 eV along a, 4.35 along b and 2.61 along c, with a root mean square of 3.94. On their own k-mesh, these sums have 0.47 states per eV and atom at the Fermi level.", "The resistivity times λ is 13.3 × 10⁻¹⁶ Ω m² along a, 15.9 along b and 41.8 along c, with a harmonic mean of 18.6."]}, "run_times": {"this_property": ["Our DFT code, r²SCAN single point with band energies (8 atoms, 280 k-points, bands at 79 k-points): 44 s on 4 vCPUs (AMD EPYC).", "Our DFT code, r²SCAN single point with band energies, 6 runs (8 atoms, 280 k-points): from 18 s (bands at 192 k-points) to 51 s (bands at 1,283 k-points) on 16 vCPUs (AMD EPYC), summing to 3.0 min.", "BoltzTraP2, band interpolation and Boltzmann transport, 4 runs (8 atoms, 5 bands): from 3 s (79 irreducible k-points) to 11 s (1,283 irreducible k-points) on 4 vCPUs (Intel Xeon), summing to 22 s.", "Together these used 53 vCPU-minutes."]}}